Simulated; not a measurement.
{"formula": "C2H6BaN8O4", "space_group": "C2/c", "property": "Seebeck coefficient against doping and temperature", "of": {"carriers": "holes"}, "method": {"name": "Boltzmann equation at a constant relaxation time, on HSE06's bands with spin–orbit coupling, as our own script fitted them to its levels and r²SCAN's", "program": "The DFT code and BoltzTraP2 26.3.1", "known_error": "In our only tests with gaps over 1 eV in r²SCAN, on three oxides and TiCoSb, whose gaps reach 2.2 eV, it fell short of all 14 measured coefficients, typically by a third. Our checks add no k-points between the lines that a note describes, so a value can occasionally be off by several times what they show, above all where many bands cross near an edge, as in a supercell."}, "notes": ["Each mass is that of one parabolic band with as many holes and the same conductivity or Seebeck coefficient.", "The values without an axis are for grains of all orientations side by side. In so low a symmetry the axes are the conductivity's principal ones, which are found anew at each doping and temperature.", "While one sign of carrier conducts, the coefficient depends on how the relaxation time changes with energy, and not on its length. The second set of values has scattering in proportion to the density of states, which in doped crystals missed measurements by more, nearly always falling short, and sometimes had the wrong sign.", "Doping only moves the Fermi level in the static crystal's bands, which is crude at 10²¹ per cm³. Phonon drag and polarons are left out, and whether the crystal can be so doped or so heated isn't calculated.", "The remaining notes are on the crystal's structure and ground state.", "The gap in r²SCAN+rVV10 is typically 20 to 30% too narrow, by our tests."], "caution": "Some of these results are doubtful; see the notes after them.", "values": {"net_doping_per_cm3": [1e+18, 1e+19, 1e+20, 1e+21], "seebeck_coefficient_microvolt_per_K": {"300 K": [715, 517, 320, 133], "600 K": [778, 579, 381, 184], "900 K": [809, 610, 412, 213]}, "seebeck_coefficient_with_scattering_by_density_of_states_microvolt_per_K": {"300 K": [671, 473, 276, 94], "600 K": [750, 552, 354, 162], "900 K": [798, 599, 401, 207]}, "seebeck_coefficient_by_axis_microvolt_per_K": {"best conducting": {"300 K": [723, 524, 328, 142], "600 K": [779, 580, 382, 182], "900 K": [800, 602, 403, 202]}, "second": {"300 K": [701, 502, 305, 112], "600 K": [758, 559, 361, 163], "900 K": [795, 597, 399, 206]}, "third": {"300 K": [734, 536, 338, 153], "600 K": [851, 653, 455, 264], "900 K": [884, 685, 486, 281]}}, "conductivity_over_relaxation_time_1e18_per_ohm_m_s": {"300 K": [0.005, 0.05, 0.49, 4.2], "600 K": [0.0033, 0.033, 0.33, 2.9], "900 K": [0.0025, 0.025, 0.24, 2.2]}, "conductivity_over_relaxation_time_by_axis_1e18_per_ohm_m_s": {"best conducting": {"300 K": [0.0086, 0.086, 0.85, 7.6], "600 K": [0.006, 0.06, 0.59, 5.4], "900 K": [0.0044, 0.044, 0.43, 4.0]}, "second": {"300 K": [0.0055, 0.055, 0.53, 4.3], "600 K": [0.0031, 0.031, 0.31, 2.6], "900 K": [0.0021, 0.021, 0.21, 1.9]}, "third": {"300 K": [0.00086, 0.0086, 0.085, 0.78], "600 K": [0.00081, 0.0081, 0.081, 0.8], "900 K": [0.00087, 0.0087, 0.087, 0.86]}}, "fermi_level_below_the_valence_band_top_eV": {"300 K": [-0.16, -0.1, -0.04, 0.04], "600 K": [-0.38, -0.26, -0.14, -0.01], "900 K": [-0.61, -0.43, -0.25, -0.06]}, "conductivity_mass_in_electron_masses": {"300 K": [5.7, 5.7, 5.8, 6.7], "600 K": [8.5, 8.5, 8.6, 9.6], "900 K": [11, 11, 12, 13]}, "seebeck_mass_in_electron_masses": {"300 K": [5.6, 5.6, 5.5, 5.1], "600 K": [4.5, 4.5, 4.5, 4.2], "900 K": [3.8, 3.8, 3.8, 3.6]}, "highest_power_factor_over_relaxation_time_1e10_W_per_m_K2_s": {"300 K": 8.0, "600 K": 10, "900 K": 10}, "doping_at_that_power_factor_per_cm3": {"300 K": 6e+20, "600 K": 9e+20, "900 K": 1e+21}, "seebeck_coefficient_at_that_power_factor_microvolt_per_K": {"300 K": 174, "600 K": 190, "900 K": 213}, "gap_of_these_bands_eV": 5.16}, "structure": {"cell": {"a": 15.451, "b": 6.156, "c": 9.143, "beta": 107.06}, "sites": [["Ba", "4e", 0, 0.1416, 0.25], ["C", "8f", 0.1931, 0.4619, 0.8533], ["O", "8f", 0.0101, 0.2451, 0.5673], ["O", "8f", 0.1077, 0.4836, 0.8116], ["N", "8f", 0.1644, 0.0228, 0.0072], ["N", "8f", 0.1678, 0.0971, 0.1413], ["N", "8f", 0.2461, 0.387, 0.7707], ["N", "8f", 0.25, 0.4878, 0.4921], ["H", "8f", 0.044, 0.3188, 0.9234], ["H", "8f", 0.0578, 0.3279, 0.6411], ["H", "8f", 0.2377, 0.4333, 0.5944]], "relaxed_in": "r²SCAN+rVV10", "starting_structure": "a measured one from the Crystallography Open Database"}, "ground_state": {"method": "r²SCAN+rVV10", "program": "dft", "energy_above_hull_meV_per_atom": 204, "magnetic_order": "none"}, "notes_on_the_results": {"notes": ["The holes are so heavy that they may hop rather than move in bands, which the calculation assumes.", "The bands are r²SCAN's, corrected by a fit to HSE06's own levels at 36 k-points. Near the edges the fit misses a point that is left out of it by about 3 meV, on average.", "The bands have a gap of 5.16 eV, against a gap of 4.09 eV in r²SCAN with spin–orbit coupling.", "Within 0.3 eV of their top, the valence bands have maxima at Γ (one valley), at the zone-boundary point k = (0, 0, 0.5) (one valley, 0.01 eV lower) and at a point near k = (0.01, 0.26, 0) (2 valleys, 0.19 eV lower). Here k is in the reciprocal axes of the conventional cell. Valleys with a barrier of under 15 meV between them count as one. Where two bands cross, the interpolation can make the crossing look like a valley.", "The sums count the calculated bands' states within 1.2 eV of the band edges, with BoltzTraP2's limit on the Fermi function's argument (fd._FD_XMAX) set to 60. For the second set, our script finds the mean squared velocity at each energy in bins of 0.005 meV, on up to eight randomly shifted k-meshes.", "BoltzTraP2 interpolated the bands from 732 k-points that symmetry leaves distinct, and misses further points near the edges by about 1 meV. The crystal's lattice planes lie up to 8.7 Å apart, so each k-point near a band edge was put on a line of 16 across the zone, at right angles to those planes. As a check, the sums were repeated with lines of half as many, and with a Fourier series that is smoother from one line to the next, each time with other random shifts. That changes the given tables of Seebeck coefficients and conductivities by 3% or less, with a coefficient's size taken as at least 86 μV/K and at most 500.", "The highest power factor is sought among the dopings of 10¹⁷ to 10²¹ per cm³ that give the coefficient the carriers' own sign, and leave the Fermi level within 0.5 eV of the gap. At 900 K it is still rising at one of those limits."]}, "run_times": {"this_property": ["r²SCAN single point, 2 runs (42 atoms): 9 s (30 k-points) and 13 s (96 k-points) on 16 vCPUs (AMD EPYC).", "r²SCAN single point with band energies, 2 runs (42 atoms, 30 k-points): 9 s (bands at 10 k-points) and 17 s (bands at 58 k-points) on 16 vCPUs (AMD EPYC).", "r²SCAN+SOC single point with band energies, 5 runs (42 atoms, 30 k-points): from 20 s (bands at 6 k-points) to 75 s (bands at 49 k-points) on 16 vCPUs (Intel Xeon), summing to 4.0 min.", "Gaussian-process model of a hybrid's correction to the bands, 3 runs: 1 to 2 s each on 4 vCPUs (AMD EPYC), summing to 4 s.", "HSE06+SOC single point with band energies, 4 runs (42 atoms, 15 k-points, light settings): from 1.7 min (bands at 6 k-points) to 2.8 min (bands at 9 k-points) on 32 vCPUs (Intel Xeon), summing to 8.8 min.", "r²SCAN+SOC single point with band energies, 7 runs (42 atoms, 30 k-points): from 2.2 min to 4.1 min (both of those: bands at 88 k-points) on 16 vCPUs (Intel Xeon), summing to 23 min.", "BoltzTraP2, band interpolation and Boltzmann transport, 3 runs (42 atoms, 10 bands): from 10 s (372 irreducible k-points) to 14 s (732 irreducible k-points) on 4 vCPUs (AMD EPYC), summing to 35 s.", "BoltzTraP2, band interpolation and search for valleys (42 atoms, 10 bands, 123 irreducible k-points): 2 s on 4 vCPUs (AMD EPYC).", "Together these used 12 vCPU-hours."]}}